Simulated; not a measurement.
{"formula": "RbEuP4O12", "space_group": "P2_1/c", "property": "Bader charges", "method": {"name": "r²SCAN, with Bader's analysis of the density", "program": "our DFT code", "known_error": "In our tests on over 100 crystals, our DFT code's and VASP's mean charges of an element differed by 0.01 e in the median, and by about 0.3 e at most, in perchlorates, where our DFT code's match a calculation with all the electrons."}, "notes": ["Sites are numbered by element in the order of the structure's list, and are given only where an element's atoms differ by 0.05 e or more.", "A Bader charge is not an oxidation state: in a salt it's usually smaller, and in an alloy it also counts how the atoms share the space.", "Our own script averages the atoms' charges, and gives any maximum of the density on a bond between two like atoms of a non-metal or metalloid to those atoms.", "The remaining notes are on the crystal's structure and ground state.", "r²SCAN puts Eu's filled 4f levels too high, which narrows the gap of a compound of divalent Eu or closes it, and its volume can be 5% too small. It also binds trivalent Eu too weakly, by about 0.6 eV for each Eu atom beyond its usual error, in our test against measurement.", "Beside the open 4f shell of trivalent Ce, Eu or Yb, the gap in r²SCAN usually opens at the 4f levels, and was 4 to 8 times too narrow in our tests on five oxides.", "r²SCAN can choose the wrong magnetic order, or give one to a crystal that really has none."], "caution": "The crystal's structure or ground state is in some doubt; see the notes after the results.", "values": {"mean_charges_e": {"Rb": 0.91, "Eu": 2.32, "P": 3.87, "O": -1.56}, "charges_of_unlike_sites_e": {"O1": -1.59, "O2": -1.55, "O3": -1.54, "O4": -1.61, "O5": -1.53, "O6": -1.61, "O7": -1.6, "O8": -1.54, "O9": -1.53, "O10": -1.54, "O11": -1.54, "O12": -1.54}, "mean_basin_volumes_Å3": {"Rb": 27.0, "Eu": 14.6, "P": 2.9, "O": 15.9}}, "structure": {"cell": {"a": 10.435, "b": 8.991, "c": 12.853, "beta": 124.84}, "sites": [["Rb", "4e", 0.241, 0.0654, 0.044], ["Eu", "4e", 0.316, 0.7264, 0.8156], ["P", "4e", 0.0241, 0.0261, 0.275], ["P", "4e", 0.1983, 0.6054, 0.0212], ["P", "4e", 0.3212, 0.1726, 0.362], ["P", "4e", 0.3843, 0.0943, 0.7397], ["O", "4e", 0.0389, 0.546, 0.8963], ["O", "4e", 0.0676, 0.5838, 0.713], ["O", "4e", 0.1333, 0.5948, 0.3053], ["O", "4e", 0.1531, 0.1562, 0.3385], ["O", "4e", 0.1625, 0.7084, 0.0922], ["O", "4e", 0.2628, 0.0508, 0.5946], ["O", "4e", 0.2749, 0.2081, 0.7522], ["O", "4e", 0.3017, 0.6586, 0.9841], ["O", "4e", 0.3656, 0.0326, 0.3282], ["O", "4e", 0.422, 0.5373, 0.3229], ["O", "4e", 0.4248, 0.2427, 0.4886], ["O", "4e", 0.4837, 0.6788, 0.7455]], "relaxed_in": "r²SCAN", "starting_structure": "a calculated one from the Materials Project"}, "ground_state": {"method": "r²SCAN", "program": "our DFT code", "energy_above_hull_meV_per_atom": 0, "magnetic_order": "ferromagnetic", "kind_of_order_is_decided_in_this_method": false}, "notes_on_the_results": {"notes": ["The remaining notes are on the crystal's structure and ground state.", "Its Eu has a moment of about 6 μB, which marks it as trivalent, or nearly so. The real trivalent ion has no moment in its ground state, since its orbital moment, which is left out here, cancels its spin. r²SCAN also puts its one empty majority-spin 4f level at or just above the Fermi level, which closes any real gap or makes it far too narrow.", "The magnetic order is undecided, since the lowest states are too close to rank with confidence."]}, "run_times": {"this_property": ["Our DFT code, r²SCAN single point with Bader charges (72 atoms, 48 k-points, spin-polarised): 11 min on 16 vCPUs (AMD EPYC)."]}}